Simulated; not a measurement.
{"material": "I4/m Ta₄N₅(100) on Cmcm YSi(001)", "family": "joints between two conductors", "design": {"substrate": "YSi", "film": "Ta4N5", "fit": 1}, "method": "One abrupt interface between two stoichiometric slabs in vacuum, at 0 K, with the film strained to the substrate. Indices are on the axes of each space group's standard setting. Each crystal was relaxed beforehand in r²SCAN+rVV10 in VASP. The learned potential PET-MAD ranked its faces and endings, and with D3 chose the arrangement, and but for magnetic metals and some other magnets set the film's thinning and inner displacements and each slab's far face, which DFT holds as they are. r²SCAN+rVV10 in our DFT code (PAW, 480 eV, dipole correction) relaxed up to 6 Å on each side of the interface, and the same atoms of each slab alone, for up to three pairs of endings. The values are those of the pair with the highest work of separation less the cost of its two cuts, which is the potential's less what the bare slabs gain in DFT.", "check_against_measurements": {"summary": "The works were compared with published values for 30 pairs. The 6 pairs of solid elements, whose values rest on estimated surface energies, were 0.27 J/m² off (root mean square), but the 24 of a metal on a carbide, nitride or boride, mostly measured as liquid drops and then raised by 28% (the median by which the solid metals' calculated surface energies exceed their liquids' measured surface tensions), were 1.3 J/m² too high on average, and their differences hardly beat predicting none (1.15 against 1.26 J/m²). The work functions of 41 faces, nearly all of elements, were 0.31 eV off, and 0.11 eV too low on average. Works between other compounds, and the distance, are unchecked. About a fifth of the library was added after this comparison: most of its magnets, ordered alloys and semimetals, every crystal of over 24 atoms, and those with Pr, Nd or a noble gas.", "properties": {"work of separation": {"bar": "missed, with an error in a change of 1.18 J/m², against a bar of 0.45 and 1.44 for predicting no change", "least_change_taken_as_resolved": "1.45 J/m²"}, "contact potential": {"bar": "missed, with an error in a change of 0.41 eV, against a bar of 0.30 and 0.82 for predicting no change", "least_change_taken_as_resolved": "0.45 eV"}}}, "warnings": ["Nothing tests how far the two crystals would react in time, or whether this interface could be grown. Other faces, endings or oxygen contents can give very different values."], "caution": "Some of these results are doubtful; see the notes after them.", "substrate": {"formula": "YSi", "space_group": "Cmcm", "lattice_lengths_A": [4.276, 10.526, 3.837], "face": "(001)", "cells_in_the_ending": 1, "outer_planes_before_relaxing": "YSi, YSi at 1.9 Å", "on_the_relaxed_bare_face": "each element's outermost atom lies at a depth of 0.0 Å for Si and 0.0 Å for Y", "bare_work_function_eV": 3.21}, "film": {"formula": "Ta4N5", "space_group": "I4/m", "lattice_lengths_A": [6.849, 6.849, 4.263], "face": "(100)", "cells_in_the_ending": 1, "outer_planes_before_relaxing": "TaN, TaN at 0.8 Å, TaN at 1.4 Å, TaN at 2.1 Å", "on_the_relaxed_bare_face": "each element's outermost atom lies at a depth of 0.0 Å for N and 0.3 Å for Ta", "note": "The lattice lengths are the unstrained crystal's, and the bare levels the strained film's.", "bare_work_function_eV": 3.37}, "fit": "3 cells of Ta₄N₅(100) on 4 of YSi(001), with [001] along [100], in 90.0 Å² and 156 atoms; the film is strained by +2.5% and +0.3% in the plane and −0.7% along its normal", "values": {"work_of_separation_J_per_m2": 2.36, "shortest_distance_across_A": 1.99, "contact_potential_eV": 0.16}, "standard_errors": {}, "definitions": {"work_of_separation_J_per_m2": "The energy to part the interface into two relaxed slabs, with the film still strained.", "shortest_distance_across_A": "The shortest distance between an atom of the substrate and one of the film.", "contact_potential_eV": "The film's work function less the substrate's, on the bare faces that join."}, "search": ["the learned potential PET-MAD, with D3's dispersion, relaxed 32 placings of 2 pairs of endings, and has a work of separation of 2.38 J/m² for this one", "YSi ends, before relaxing and in one cell of its face, in YSi, YSi at 1.9 Å", "Ta₄N₅ ends, before relaxing and in one cell of its face, in TaN, TaN at 0.8 Å, TaN at 1.4 Å, TaN at 2.1 Å"], "other_endings": ["in the same DFT with Ta₄N₅ ending in N, TaN at 0.7 Å, TaN at 1.4 Å, TaN at 2.0 Å, which ranks 0.56 J/m² behind: contact potential +1.11 eV and work of separation 1.83 J/m², with a bare work function of 4.32 eV for Ta₄N₅ and N–Si nearest across (its joined cell's furthest atom, of Y, moved 1.19 Å)"], "bonding": "shortest distance across 1.99 Å (N–Si, the film's atom first); contacts within 1.17 times their covalent radii and 0.7 Å of both atoms' shortest: N–Si 2.2 per nm² at 1.99–2.08 Å, N–Y 6.7 per nm² at 2.29–2.65 Å, Ta–Si 5.6 per nm² at 2.59–2.98 Å, Ta–Y 1.1 per nm² at 3.48 Å", "structure": {"cell_A": [[4.276, 0.0, 0.0], [0.0, 21.051, 0.0], [0.0, 0.0, 38.4]], "symbols": "Y Si Y Si Y Si Y Si Y Si Y Si Y Si Y Si Y Si Y Si Y Si Y Si Y Si Y Si Y Si Y Si Y Si Y Si Y Si Y Si Y Si Y Si Y Si Y Si N N Ta N Ta Ta N Ta N N N Ta N Ta Ta N Ta N N N Ta N Ta Ta N Ta N N N Ta N Ta Ta N Ta N N N Ta N Ta Ta N Ta N N N Ta N Ta Ta N Ta N N N Ta N Ta Ta N Ta N N N Ta N Ta Ta N Ta N N N Ta N Ta Ta N Ta N N N Ta N Ta Ta N Ta N N N Ta N Ta Ta N Ta N N N Ta N Ta Ta N Ta N", "substrate_atoms": 48, "positions_from_the_learned_potential_A": [[2.14, 14.38, 7.11], [2.13, 11.16, 7.08], [0.0, 12.01, 9.01], [0.0, 15.0, 9.02], [2.14, 14.3, 10.94], [2.14, 11.29, 10.96], [4.28, 11.99, 12.82], [4.28, 14.98, 12.77], [2.14, 14.28, 14.62], [2.14, 11.36, 14.68], [4.27, 12.08, 16.65], [4.27, 15.01, 16.51], [4.28, 19.65, 7.11], [4.27, 16.42, 7.08], [2.14, 17.28, 9.01], [2.14, 20.26, 9.02], [4.28, 19.56, 10.94], [4.28, 16.55, 10.96], [2.14, 17.3, 12.78], [2.14, 20.27, 12.81], [4.27, 19.62, 14.67], [4.28, 16.54, 14.58], [2.14, 17.14, 16.43], [4.27, 18.98, 17.55], [2.14, 3.86, 7.11], [2.13, 0.63, 7.08], [0.0, 1.49, 9.01], [0.0, 4.47, 9.02], [2.14, 3.77, 10.94], [2.14, 0.77, 10.96], [4.27, 1.52, 12.89], [0.0, 4.46, 13.11], [2.13, 3.63, 15.56], [2.13, 0.66, 14.67], [2.14, 0.12, 17.47], [4.27, 4.93, 17.3], [4.28, 9.12, 7.11], [4.27, 5.89, 7.08], [2.14, 6.75, 9.01], [2.14, 9.74, 9.02], [4.28, 9.03, 10.94], [4.28, 6.03, 10.96], [2.14, 6.67, 13.03], [2.14, 9.69, 12.9], [4.28, 9.05, 14.92], [4.27, 6.04, 15.02], [2.14, 7.05, 17.24], [2.14, 10.02, 16.76], [4.27, 20.74, 31.32], [2.14, 18.78, 30.67], [4.27, 18.95, 30.53], [4.27, 16.81, 30.29], [2.13, 16.88, 29.78], [4.27, 14.78, 29.8], [2.13, 14.74, 29.33], [2.13, 19.6, 28.65], [4.27, 19.77, 28.7], [2.13, 17.56, 27.98], [4.27, 15.39, 27.36], [2.13, 15.53, 27.24], [2.14, 20.5, 26.58], [0.0, 20.38, 26.56], [2.13, 18.38, 26.06], [4.27, 18.28, 25.9], [4.27, 16.08, 25.29], [2.13, 16.31, 25.23], [4.27, 0.08, 24.6], [2.14, 18.96, 23.97], [4.27, 19.18, 23.9], [4.28, 17.01, 23.3], [2.14, 16.87, 23.17], [4.27, 14.89, 22.69], [2.14, 14.75, 22.55], [2.14, 19.69, 21.92], [4.28, 19.9, 21.88], [2.14, 17.65, 21.29], [4.28, 15.48, 20.6], [2.14, 15.67, 20.56], [2.14, 20.59, 19.86], [0.0, 20.47, 19.82], [2.14, 18.43, 19.41], [0.0, 18.38, 19.44], [4.27, 16.42, 18.74], [2.13, 16.4, 18.6], [4.27, 13.73, 31.32], [2.14, 11.76, 30.67], [4.27, 11.93, 30.53], [4.27, 9.8, 30.29], [2.13, 9.86, 29.78], [4.27, 7.77, 29.8], [2.13, 7.73, 29.33], [2.13, 12.59, 28.65], [4.27, 12.75, 28.7], [2.13, 10.54, 27.98], [4.27, 8.37, 27.36], [2.13, 8.51, 27.24], [2.14, 13.48, 26.58], [0.0, 13.37, 26.56], [2.13, 11.36, 26.06], [4.27, 11.26, 25.9], [4.27, 9.06, 25.29], [2.13, 9.29, 25.23], [4.27, 14.11, 24.6], [2.14, 11.94, 23.97], [4.27, 12.16, 23.9], [4.28, 10.0, 23.28], [2.14, 9.86, 23.16], [4.28, 7.89, 22.67], [2.14, 7.76, 22.49], [2.14, 12.6, 21.89], [4.28, 12.8, 21.84], [2.13, 10.64, 21.19], [0.0, 8.47, 20.46], [2.14, 8.7, 20.53], [2.14, 13.48, 19.85], [0.0, 13.36, 19.88], [2.14, 11.34, 19.23], [0.0, 11.45, 19.0], [0.0, 9.36, 18.52], [2.14, 9.17, 18.51], [4.27, 6.71, 31.32], [2.14, 4.75, 30.67], [4.27, 4.91, 30.53], [4.27, 2.78, 30.29], [2.13, 2.84, 29.78], [4.27, 0.75, 29.8], [2.13, 0.71, 29.33], [2.13, 5.57, 28.65], [4.27, 5.73, 28.7], [2.13, 3.53, 27.98], [4.27, 1.35, 27.36], [2.13, 1.49, 27.24], [2.14, 6.46, 26.58], [0.0, 6.35, 26.56], [2.13, 4.35, 26.06], [4.27, 4.25, 25.9], [4.27, 2.04, 25.29], [2.13, 2.27, 25.23], [4.27, 7.1, 24.6], [2.14, 4.92, 23.97], [4.27, 5.14, 23.9], [4.28, 3.0, 23.29], [2.14, 2.87, 23.15], [4.27, 0.9, 22.69], [2.14, 0.79, 22.51], [2.14, 5.62, 21.87], [4.28, 5.84, 21.81], [2.14, 3.65, 21.21], [4.28, 1.54, 20.54], [2.14, 1.68, 20.51], [2.14, 6.47, 19.76], [4.28, 6.33, 19.71], [2.14, 4.29, 19.23], [0.0, 4.28, 19.31], [4.28, 2.38, 18.61], [2.14, 2.31, 18.35]], "relaxed_positions_A": [[2.14, 14.38, 7.11], [2.13, 11.16, 7.08], [0.0, 12.01, 9.01], [0.0, 15.0, 9.02], [2.14, 14.3, 10.94], [2.14, 11.29, 10.96], [4.28, 11.94, 12.84], [4.28, 14.93, 12.77], [2.14, 14.23, 14.65], [2.14, 11.3, 14.73], [4.28, 12.02, 16.69], [4.28, 14.92, 16.53], [4.28, 19.65, 7.11], [4.27, 16.42, 7.08], [2.14, 17.28, 9.01], [2.14, 20.26, 9.02], [4.28, 19.56, 10.94], [4.28, 16.55, 10.96], [2.14, 17.27, 12.8], [2.14, 20.26, 12.83], [4.28, 19.59, 14.73], [4.28, 16.48, 14.62], [2.14, 17.06, 16.51], [4.28, 18.85, 17.64], [2.14, 3.86, 7.11], [2.13, 0.63, 7.08], [0.0, 1.49, 9.01], [0.0, 4.47, 9.02], [2.14, 3.77, 10.94], [2.14, 0.77, 10.96], [4.28, 1.5, 12.93], [-0.0, 4.39, 13.18], [2.14, 3.63, 15.41], [2.14, 0.65, 14.73], [2.14, -0.02, 17.55], [4.28, 4.81, 17.29], [4.28, 9.12, 7.11], [4.27, 5.89, 7.08], [2.14, 6.75, 9.01], [2.14, 9.74, 9.02], [4.28, 9.03, 10.94], [4.28, 6.03, 10.96], [2.14, 6.65, 13.02], [2.14, 9.64, 12.91], [4.28, 9.01, 14.97], [4.28, 5.97, 15.06], [2.14, 6.97, 17.28], [2.14, 9.95, 16.77], [4.27, 20.66, 31.42], [2.14, 18.69, 30.78], [4.28, 18.86, 30.64], [4.28, 16.73, 30.39], [2.14, 16.79, 29.89], [4.27, 14.7, 29.9], [2.13, 14.66, 29.44], [2.14, 19.52, 28.76], [4.27, 19.68, 28.8], [2.14, 17.47, 28.09], [4.28, 15.3, 27.47], [2.14, 15.44, 27.35], [2.14, 20.41, 26.69], [0.0, 20.3, 26.66], [2.13, 18.29, 26.17], [4.28, 18.19, 26.01], [4.28, 15.99, 25.4], [2.14, 16.22, 25.34], [4.28, -0.01, 24.7], [2.14, 18.87, 24.07], [4.28, 19.09, 24.0], [4.28, 16.9, 23.42], [2.14, 16.86, 23.24], [4.28, 14.78, 22.77], [2.14, 14.69, 22.61], [2.14, 19.56, 22.0], [4.28, 19.82, 21.98], [2.14, 17.48, 21.36], [4.28, 15.42, 20.73], [2.14, 15.4, 20.54], [2.14, 20.52, 19.94], [-0.0, 20.32, 19.91], [2.14, 18.35, 19.53], [-0.0, 18.21, 19.52], [4.28, 16.23, 18.77], [2.14, 16.33, 18.68], [4.27, 13.64, 31.42], [2.14, 11.67, 30.78], [4.28, 11.84, 30.64], [4.28, 9.71, 30.39], [2.14, 9.77, 29.89], [4.27, 7.68, 29.9], [2.13, 7.64, 29.44], [2.14, 12.5, 28.76], [4.27, 12.66, 28.8], [2.14, 10.46, 28.09], [4.28, 8.28, 27.47], [2.14, 8.42, 27.35], [2.14, 13.39, 26.69], [0.0, 13.28, 26.66], [2.13, 11.28, 26.17], [4.28, 11.18, 26.01], [4.28, 8.97, 25.4], [2.14, 9.2, 25.34], [4.28, 14.03, 24.7], [2.14, 11.85, 24.07], [4.28, 12.07, 24.0], [4.28, 9.89, 23.41], [2.14, 9.77, 23.23], [4.28, 7.78, 22.71], [2.14, 7.63, 22.64], [2.14, 12.48, 22.03], [4.28, 12.76, 21.93], [2.14, 10.58, 21.28], [-0.0, 8.28, 20.51], [2.14, 8.61, 20.69], [2.14, 13.28, 19.94], [-0.0, 13.35, 19.93], [2.14, 11.14, 19.29], [-0.0, 11.41, 19.05], [-0.0, 9.27, 18.44], [2.14, 9.02, 18.63], [4.27, 6.62, 31.42], [2.14, 4.66, 30.78], [4.28, 4.83, 30.64], [4.28, 2.69, 30.39], [2.14, 2.76, 29.89], [4.27, 0.66, 29.9], [2.13, 0.62, 29.44], [2.14, 5.48, 28.76], [4.27, 5.65, 28.8], [2.14, 3.44, 28.09], [4.28, 1.26, 27.47], [2.14, 1.41, 27.35], [2.14, 6.38, 26.69], [0.0, 6.26, 26.66], [2.13, 4.26, 26.17], [4.28, 4.16, 26.01], [4.28, 1.95, 25.4], [2.14, 2.19, 25.34], [4.28, 7.01, 24.7], [2.14, 4.84, 24.07], [4.28, 5.05, 24.0], [4.28, 2.9, 23.4], [2.14, 2.8, 23.23], [4.28, 0.78, 22.79], [2.14, 0.69, 22.61], [2.14, 5.52, 22.01], [4.28, 5.76, 21.91], [2.14, 3.56, 21.3], [4.28, 1.38, 20.63], [2.14, 1.61, 20.62], [2.14, 6.36, 19.86], [4.28, 6.22, 19.74], [2.14, 4.21, 19.28], [-0.0, 4.14, 19.52], [4.28, 2.31, 18.7], [2.14, 2.17, 18.44]], "largest_force_eV_per_A": 0.031}, "notes_on_the_results": {"warnings": ["The joined cell has rearranged, moving an atom of Y in YSi by 2.7 Å, and another search could end elsewhere.", "The crystals have begun to react or mix, and the values include that. These atoms have lost at least half of their shortest bonds to their own crystal, and are bonded to the other: 1 Si of YSi (from Si to N)."]}, "run_times": ["structure search with the learned potential PET-MAD and D3 (156 atoms): 424 s on 16 vCPUs (Intel Xeon).", "r²SCAN+rVV10 relaxation of a slab in our DFT code, 6 runs (48 to 156 atoms): 151 to 3,870 s each on 16 vCPUs (Intel Xeon).", "r²SCAN+rVV10 single point of a slab in our DFT code, 5 runs (48 to 156 atoms): 74 to 536 s each on 16 vCPUs (Intel Xeon)."]}